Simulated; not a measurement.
{"formula": "Ti3Sn7O20", "space_group": "Cmmm", "property": "effective masses", "method": {"name": "r²SCAN without spin–orbit coupling or phonons, as the bare bands' conductivity masses, averaged over each edge's carriers at 300 K", "program": "The DFT code and BoltzTraP2 26.3.1", "known_error": "In our tests against HSE06 with spin–orbit coupling, r²SCAN's mean masses were 8% off for the electrons of 12 semiconductors and 13% off for the holes of nine, which were mostly too light."}, "notes": ["A carrier's mass is the harmonic mean over directions.", "The distance to the next band is the least at one k-point, among the states within 0.1 eV of the edge.", "A density-of-states mass gives the effective density of states at 300 K, and can lie under the conductivity mass where a band isn't parabolic.", "The remaining notes are on the crystal's structure and ground state.", "The gap in r²SCAN is typically 20 to 30% too narrow, by our tests."], "structure": {"cell": {"a": 6.657, "b": 6.662, "c": 15.678}, "sites": [["Ti", "2a", 0, 0, 0], ["Ti", "4l", 0, 0.5, 0.2995], ["Sn", "2c", 0.5, 0, 0.5], ["Sn", "4k", 0, 0, 0.1993], ["Sn", "4k", 0, 0, 0.3975], ["Sn", "4l", 0, 0.5, 0.0995], ["O", "4h", 0.1942, 0, 0.5], ["O", "4i", 0, 0.2972, 0], ["O", "8n", 0, 0.3088, 0.2032], ["O", "8n", 0, 0.3092, 0.3955], ["O", "8o", 0.1912, 0, 0.0959], ["O", "8o", 0.2029, 0, 0.2987]], "relaxed_in": "r²SCAN", "starting_structure": "a calculated one from the Materials Project"}, "values": {"electron_mass_mₑ": 2.0, "electron_masses_by_direction_mₑ": {"along c": 1.7, "along a": 2.0, "along b": 2.6}, "electron_density_of_states_mass_mₑ": 1.8, "effective_density_of_conduction_states_at_300_K_per_cm3": 6.2e+19, "conduction_bottom_at": "Γ", "distance_to_the_next_conduction_band_eV": 0.21, "hole_mass_mₑ": 1.9, "hole_masses_by_direction_mₑ": {"along a": 1.5, "along b": 1.6, "along c": 3.3}, "hole_density_of_states_mass_mₑ": 1.7, "effective_density_of_valence_states_at_300_K_per_cm3": 5.5e+19, "valence_top_at": "Γ", "distance_to_the_next_valence_band_eV": 0.06}, "ground_state": {"method": "r²SCAN", "program": "dft", "energy_above_hull_meV_per_atom": 30, "magnetic_order": "none"}, "run_times": {"this_property": ["r²SCAN single point with band energies, 5 runs (30 atoms, 32 k-points): from 12 s (bands at 48 k-points) to 34 s (bands at 320 k-points) on 16 vCPUs (AMD EPYC), summing to 1.9 min.", "BoltzTraP2, band interpolation and Boltzmann transport (30 atoms, 6 bands, 307 irreducible k-points): 3 s on 4 vCPUs (Intel Xeon).", "Together these used 31 vCPU-minutes."]}}